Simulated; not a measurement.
{"formula": "CsRb5H6", "space_group": "C2/m", "property": "electric field gradients and quadrupole couplings", "method": {"name": "r²SCAN+rVV10", "program": "dft", "known_error": "In our tests on 74 crystals, 83 quadrupole couplings of various elements lay typically 10% from the measured ones, and within 25% four times in five, though small ones can be far off."}, "notes": ["The gradients are for atoms at rest. Vzz is the tensor's principal value of largest size. A coupling is the size of eQVzz/h, for the isotope's tabulated quadrupole moment Q (Stone, IAEA, INDC(NDS)-0833, 2021). A site's number counts its element's sites in the structure's order.", "Our tests had no ²H.", "The remaining notes are on the crystal's structure and ground state.", "The gap in r²SCAN+rVV10 is typically 20 to 30% too narrow, by our tests."], "values": {"sites": {"Cs": {"Vzz_1e21_V_per_m2": 0.54, "asymmetry": 0.65, "isotope": "133Cs", "quadrupole_coupling_size_MHz": 0.045, "highest_NQR_line_MHz": 0.009}, "Rb1": {"Vzz_1e21_V_per_m2": 2.19, "asymmetry": 0.8, "Vzz_axis": "at 88° to the line to its nearest atom, an H", "isotope": "87Rb", "quadrupole_coupling_size_MHz": 7.06, "highest_NQR_line_MHz": 3.89}, "Rb2": {"Vzz_1e21_V_per_m2": -1.09, "asymmetry": 0.16, "Vzz_axis": "at 51° to the line to its nearest atom, an H", "isotope": "87Rb", "quadrupole_coupling_size_MHz": 3.51, "highest_NQR_line_MHz": 1.76}, "Rb3": {"Vzz_1e21_V_per_m2": 1.32, "asymmetry": 0.41, "Vzz_axis": "at 74° to the line to its nearest atom, an H", "isotope": "87Rb", "quadrupole_coupling_size_MHz": 4.25, "highest_NQR_line_MHz": 2.19}, "H1": {"Vzz_1e21_V_per_m2": 0.013, "asymmetry": 0.03, "isotope": "2H", "quadrupole_coupling_size_MHz": 0.0009, "highest_NQR_line_MHz": 0.0007}, "H2": {"Vzz_1e21_V_per_m2": 0.013, "asymmetry": 0.02, "isotope": "2H", "quadrupole_coupling_size_MHz": 0.0009, "highest_NQR_line_MHz": 0.0007}}}, "structure": {"cell": {"a": 7.363, "b": 12.75, "c": 7.355, "beta": 109.49}, "sites": [["Cs", "2a", 0, 0, 0], ["Rb", "2d", 0, 0.5, 0.5], ["Rb", "4g", 0, 0.3334, 0], ["Rb", "4h", 0, 0.1666, 0.5], ["H", "4i", 0.2588, 0, 0.7433], ["H", "8j", 0.2428, 0.3276, 0.7458]], "relaxed_in": "r²SCAN+rVV10", "starting_structure": "a calculated one from the Alexandria database"}, "ground_state": {"method": "r²SCAN+rVV10", "program": "dft", "energy_above_hull_meV_per_atom": 5, "magnetic_order": "none"}, "run_times": {"this_property": ["r²SCAN+rVV10 single point with electric field gradients (12 atoms, 5×5×5 k-mesh): 10 s on 16 vCPUs (Intel Xeon)."]}}